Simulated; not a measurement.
{"formula": "Ti2FePt", "space_group": "P4/mmm", "property": "plasma frequency and Fermi velocity", "method": {"name": "r²SCAN", "program": "The DFT code and BoltzTraP2 26.3.1", "known_error": "In our tests on 28 metals, its plasma frequencies missed the measured ones by 13% in the median and were mostly too high, most of all in the magnets Fe and FeSn, at 1.7 and 2.6 times the measured."}, "notes": ["BoltzTraP2 interpolated the bands from 2736 irreducible k-points. The sums over the Fermi surface are at 300 K, without spin–orbit coupling. The plasma frequency is Drude's, unscreened. All electrons are taken to have one mean free path λ, which isn't calculated. Correlations that make electrons heavier are left out.", "These are the figures of the magnetic order that is given, and can change much with that order.", "The remaining notes are on the crystal's structure and ground state.", "r²SCAN puts the magnetic metals Cr, Fe and Co too low in energy beside many of their compounds, so one that has been made can seem unstable, most of all where that element is among its competing phases.", "r²SCAN can give a metal moments that are too large, or that the real one lacks, and can choose the wrong order."], "values": {"plasma_frequency_eV": 4.54, "rms_fermi_velocity_1e5_m_per_s": 4.61, "resistivity_times_mean_free_path_1e-16_ohm_m2": 11.6, "lowest_plasma_frequency_eV": 1.98, "highest_plasma_frequency_eV": 5.39, "resistivity_times_mean_free_path_along_best_axis_1e-16_ohm_m2": 8.4, "resistivity_times_mean_free_path_along_worst_axis_1e-16_ohm_m2": 48.2}, "structure": {"cell": {"a": 3.034, "c": 6.354}, "sites": [["Ti", "2g", 0, 0, 0.2303], ["Fe", "1c", 0.5, 0.5, 0], ["Pt", "1d", 0.5, 0.5, 0.5]], "relaxed_in": "r²SCAN", "starting_structure": "a calculated one from the Alexandria database"}, "ground_state": {"method": "r²SCAN", "program": "dft", "energy_above_hull_meV_per_atom": 40, "magnetic_order": "antiferromagnetic"}, "notes_on_the_results": {"notes": ["The plasma frequency is 5.39 eV in the ab plane and 1.98 along c, with a root mean square of 4.54. On their own k-mesh, these sums have 0.54 states per eV and atom at the Fermi level.", "The resistivity times λ is 8.40 × 10⁻¹⁶ Ω m² in the ab plane and 48.2 along c, with a harmonic mean of 11.6."]}, "run_times": {"this_property": ["r²SCAN single point with band energies, 13 runs (8 atoms, 1,800 k-points, spin-polarised): from 14 s (bands at 84 k-points) to 38 s (bands at 180 k-points) on 16 vCPUs, summing to 4.9 min.", "BoltzTraP2, band interpolation and Boltzmann transport, 5 runs (8 atoms, 16 bands): from 7 s (180 irreducible k-points) to 62 s (2,736 irreducible k-points) on 4 vCPUs (AMD EPYC), summing to 1.7 min.", "Together these used 86 vCPU-minutes."]}}